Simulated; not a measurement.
{"step": "CH3NHCH2* → CH3NHCH* + H*", "face": "CoAl(110)", "about": "Part of a network of reactions for the thermal atomic layer deposition of CoAl on itself. The slab was cut from the crystal at rev-vdW-DF2's lattice (a = 2.839 Å), and is 6.2 Å thick, with its lowest 50% of atoms held and Al and Co outermost. It's the face that NiAl and RhAl have lowest in rev-vdW-DF2, and its surface energy is 5% above that of CoAl's own lowest, (210), at the middle of the film's range of chemical potentials. In rev-vdW-DF2's tests of this slab with Cl, CO and an adatom, a finer k-mesh than the energies' moved an energy of adsorption by up to 0.02 eV (0.8%), a wider cell (where the site was the same) by 0.006 eV (0.3%), and more held layers by 0.04 eV (1.9%), where the percentages are of those energies' mean size. The clean slab has no moment in rev-vdW-DF2, but r²SCAN+rVV10 has a magnetic state that is 41 meV an atom lower, which isn't used.", "method": "Plane-wave PAW DFT in our DFT code. rev-vdW-DF2 made the structures and vibrations, from starts that learned potentials proposed, and r²SCAN+rVV10, optB88-vdW and RPBE are single points on those structures. optB88-vdW is close kin to rev-vdW-DF2, so their agreement shows little, and RPBE has no dispersion, so it binds large fragments too weakly. A star marks what is adsorbed. Each fragment is alone in its cell on a clean face, where a film that grows is crowded and rough. Energies are electronic, with no zero-point energy unless they say so. The slab is Al32Co32, with its lowest 32 atoms held, in a cell of 0.91 nm² by 22.5 Å, with a dipole correction. Its k-mesh is 2×2 shifted for structures and 3×3 shifted for energies, which are extrapolated from a Gaussian smearing of 0.2 eV. Each energy had a search for lower electronic states. rev-vdW-DF2's also tested for a magnet, and the other methods have spin only where it found one. Wavenumbers are with the slab held still, so by the reduced mass the stretch of a bond to one of its atoms is too low, by up to about half where that atom is much the lighter. Reactants and products are each at their lowest found, and apart, from runs that aren't among those timed here. Atoms count as bonded within 1.22 times the sum of their covalent radii plus 0.1 Å, and hollows of different stacking aren't told apart.", "search": "The learned potential PET-MAD began 18 scans and 40 guesses with the bonds half made, and refined the lowest, which it also tried at 24 other places. Another learned potential climbed from 32 copies of the lowest tops. DFT tried 4 of the lowest paths, and a lower one may exist. Moves between sites and conformers are taken to be faster than the step. One calculator jumped between all these structures, which is the likely cause of any warning on its trajectory's energy.", "known_errors": ["Against 15 barriers of small molecules on Ru, Rh, Ir and NiAl, derived from measurements (three are those of functionals that match molecular beams, one of them RPBE), the mean absolute error was 0.41 eV (46% of the mean size) in rev-vdW-DF2, 0.50 (55%) in r²SCAN+rVV10, 0.35 (39%) in optB88-vdW and 0.16 (18%) in RPBE. On average rev-vdW-DF2 put the 7 from the gas 0.56 eV (77%) too low, the 5 splittings on the surface 0.29 eV (31%) too low and the 3 recombinations 0.28 eV (22%) too high. In rev-vdW-DF2, 29 differences between them of over 0.2 eV (0.87 on average) were 58% off, and 86% had the right sign. So rev-vdW-DF2 missed our pass mark (0.2 eV and 25%, with differences under 50% off and 85% right in sign). RPBE met it. Trends between faces are barely tested. No measured case had a halogen, a precursor or a large ligand, or was on Mo or a silicide.", "A random 162 steps were searched again on PET-MAD alone, about three times as hard and from another seed. In rev-vdW-DF2 its top was over 0.1 eV lower (about 14% of a typical barrier) in 24, and that much higher in 11. Only 10 of the lower ones were converged saddles that lead to the products, and those were at most 0.5 eV lower.", "As a test of the program alone, VASP made r²SCAN+rVV10 single points on the same structures for 1099 steps of smaller fragments without spin. Its barriers differed from our DFT code's by a mean 0.004 eV (0.6% of their mean size), and by at most 0.03."], "outcome": "The top is a saddle that was converged on DFT's forces, with a negative curvature along its mode. DFT relaxations from its two sides gave the structures before and after it. Those could stop at 0.05 eV/Å, so either may be a shelf and no true minimum.", "top_above_the_reactants_eV": {"rev-vdW-DF2": 0.23, "r²SCAN+rVV10": 0.26, "optB88-vdW": 0.27, "RPBE": 0.27, "range": "0.04 eV, 16% of their mean size (0.04 eV without RPBE)"}, "reaction_energy_eV": {"rev-vdW-DF2": -0.35, "r²SCAN+rVV10": -0.48, "optB88-vdW": -0.28, "RPBE": -0.29, "range": "0.20 eV, 57% of their mean size (0.20 eV without RPBE)", "signs": "agree"}, "rates": {"about": "By transition-state theory, at kT/h over the highest in free energy of the top and the two sides, with no tunnelling, diffusion or count of equivalent paths. Where two fragments meet, a constant is per site, and is to be multiplied by both coverages. The adsorbate's atoms vibrate harmonically on a rigid slab, with imaginary modes and those under 50 cm⁻¹ raised to that, which understates the entropy of what is loosely bound.", "°C": [200, 300, 400], "forward": {"rev-vdW-DF2_zero_point_change_to_the_top_eV": -0.12, "rev-vdW-DF2_prefactor_over_the_top_at_300_°C_per_s": "9.7e+12", "log10_rate_constant_per_s": {"rev-vdW-DF2": [11.7, 12.0, 12.2], "r²SCAN+rVV10": [11.4, 11.8, 12.0], "optB88-vdW": [11.3, 11.6, 11.9], "RPBE": [11.3, 11.6, 11.9], "range": [0.4, 0.4, 0.3], "range_without_RPBE": [0.4, 0.4, 0.3]}}, "backward": {"rev-vdW-DF2_zero_point_change_to_the_top_eV": 0.0, "rev-vdW-DF2_prefactor_over_the_top_at_300_°C_per_s": "7.6e+12", "log10_rate_constant_per_s": {"rev-vdW-DF2": [6.6, 7.7, 8.5], "r²SCAN+rVV10": [5.0, 6.4, 7.4], "optB88-vdW": [7.0, 8.1, 8.8], "RPBE": [6.9, 8.0, 8.7], "range": [2.0, 1.7, 1.4], "range_without_RPBE": [2.0, 1.7, 1.4]}}}, "in_rev-vdW-DF2": {"apart": {"CH3NHCH2*": "C to 1 Al and 2 Co; H to 1 Co; N to 1 Al", "CH3NHCH*": "C to 1 Al and 2 Co; N to 1 Co", "H*": "H to 2 Co"}, "along_the_path": {"before": {"eV_against_the_top_on_the_structures_mesh": -0.18, "parting_C1–H2_Å": 1.19, "bonded": "C to 1 Al and 2 Co; H to 1 Co; N to 1 Al"}, "top": {"eV_against_the_top_on_the_structures_mesh": 0.0, "parting_C1–H2_Å": 1.61, "bonded": "C to 1 Al and 2 Co; H to 1 Co; N to 1 Al"}, "after": {"eV_against_the_top_on_the_structures_mesh": -0.48, "parting_C1–H2_Å": 2.86, "bonded": "C to 1 Al and 2 Co; H to 2 Co; N to 1 Al"}}, "at_the_top": {"bonds_to_the_slab_Å": {"C1–Co(s)": [1.98, 2.01], "C1–Al(s)": [2.39], "H2–Co(s)": [1.51], "N4–Al(s)": [2.02]}, "own_bonds_Å": {"C1–H3": 1.11, "C1–N4": 1.51, "N4–H5": 1.03, "N4–C6": 1.47, "C6–H7": 1.1, "C6–H8": 1.1, "C6–H9": 1.1}, "bader_charge_e": -0.68, "bader_charges_e": {"C1": -0.17, "H2": -0.09, "H3": 0.02, "N4": -1.15, "H5": 0.35, "C6": 0.3, "H7": 0.02, "H8": 0.03, "H9": 0.01}, "work_function_eV": {"clean": 5.0, "with_it": 4.04}, "d_band_centre_of_the_bonded_atoms_when_clean_eV": -0.72, "largest_move_of_a_slab_atom_Å": 0.2, "wavenumbers_cm-1": "717i 103 134 178 236 272 373 399 507 573 794 907 938 1033 1102 1113 1248 1345 1388 1425 1444 1906 2886 2929 2998 3030 3290", "structure_Å": "C1 0.00 0.00 1.42; H2 -1.24 -1.04 1.43; H3 -0.49 0.57 2.23; N4 1.08 -0.86 2.03; H5 0.67 -1.71 2.43; C6 1.89 -0.19 3.06; H7 2.34 0.72 2.63; H8 2.69 -0.87 3.38; H9 1.27 0.10 3.92; Al(s) 1.63 -1.16 0.10; Co(s) 0.56 1.13 -0.10; Co(s) -0.95 -0.99 -0.05"}}, "run_times": ["a search for a fragment's poses with the learned potential PET-MAD (73 atoms): 422 s on 16 vCPUs (AMD EPYC).", "a search for a step's saddles with the learned potential PET-MAD (73 atoms): 389 s on 16 vCPUs (AMD EPYC).", "rev-vdW-DF2 search for a saddle and its ends in our DFT code, with the learned potential PET-MAD choosing the steps, 2 runs (73 atoms): 355 to 617 s each on 16 vCPUs (AMD EPYC).", "rev-vdW-DF2 relaxation of a slab in our DFT code (64 atoms): 17 s on 16 vCPUs (AMD EPYC).", "rev-vdW-DF2 single point on a slab in our DFT code, with a search for lower electronic states, 3 runs (64 to 73 atoms): 11 to 377 s each on 16 vCPUs (AMD EPYC).", "r²SCAN+rVV10 single point on a slab in our DFT code, with a search for lower electronic states, 2 runs (64 to 73 atoms): 62 to 101 s each on 16 vCPUs (AMD EPYC).", "optB88-vdW single point on a slab in our DFT code, with a search for lower electronic states, 2 runs (64 to 73 atoms): 23 to 51 s each on 16 vCPUs (AMD EPYC).", "RPBE single point on a slab in our DFT code, with a search for lower electronic states, 2 runs (64 to 73 atoms): 15 to 36 s each on 16 vCPUs (AMD EPYC).", "searches for saddles and their ends with a learned potential, and not DFT (73 atoms): 30 s on one shared H100.", "rev-vdW-DF2 force constants of an adsorbate by finite differences in our DFT code, 2 runs (73 atoms): 343 to 377 s each on 16 vCPUs (AMD EPYC)."]}